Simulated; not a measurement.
{"formula": "C12H8Cl2CoN4S2", "space_group": "P-1", "property": "surface energy and band edges", "of": {"face": "(1 0 0)", "terminations": ["half a plane of H, with CH (out of C2HS) at 0.94 Å, Cl at 1.31 Å, half a plane of C at 1.48 Å, CS at 1.83 Å, H at 2.29 Å, C at 2.46 Å, N at 2.68 Å, HN at 2.94 Å, C at 3.06 Å, C at 3.25 Å, Co at 3.34 Å, C at 3.44 Å, C at 3.62 Å, HN at 3.74 Å, N at 4.01 Å, C at 4.22 Å, H at 4.39 Å, H at 4.57 Å, CS at 4.85 Å, Cl at 4.97 Å, 2 C at 5.22 Å, Cl at 5.37 Å, H at 5.51 Å, C at 5.59 Å, C2HS at 5.76 Å, 2 C at 6.45 Å, N at 6.58 Å, 2 H at 6.71 Å and CHN at 6.94 Å beneath it as cut", "H, with Cl at 0.41 Å, half a plane of C at 0.67 Å, H at 0.94 Å, C at 1.02 Å, CS (out of C2HS) at 1.20 Å, 2 C at 1.88 Å, N at 2.01 Å, half a plane of H at 2.17 Å and CHN at 2.37 Å beneath it as cut"]}, "method": {"name": "r²SCAN+rVV10 on a slab, with HSE06 for the band edges that are marked so", "program": "dft", "known_error": "Magnets with a gap are untested, and on ten faces of other crystals ionisation energies were on average 0.8 eV too low in r²SCAN and 0.4 eV off in HSE06, and up to 1.7 and 1.1 too low."}, "notes": ["The slab was started in the crystal's magnetic order, and no other was tried at the face.", "Layers, chains or molecules can stay where the learned potential left them, with forces under the limit, so the outer atoms' moves are unsure.", "The moments are sizes, for each element's outermost atoms, however deep those lie. Each is within a sphere whose radius is about 0.4 of its atom's shortest bond, so a change in that bond at the face changes the value by that alone.", "The cut isn't flat, but goes round some atoms.", "The cut breaks 2.2 Co–S (2.63 to 2.66 Å) bonds per nm², for the two new faces together.", "The slab's two sides differ, so its energy and stress are their means, and any pair of numbers is in the order of the terminations.", "The slab's atoms weren't shaken in DFT, so any distortion that orders the orbitals at the face may have been missed. In our tests with a U on six faces whose ions have a choice of orbitals, shaking lowered two surface energies, by 12 and 23%.", "The slab is bare and stoichiometric. A learned potential (PET-OMat) chose its cut and starting positions, from which r²SCAN+rVV10 relaxed it, with its middle held. A reconstruction may have been missed.", "The remaining notes are on the crystal's structure and ground state.", "Without a U, the gap in r²SCAN+rVV10 of a compound with moments on an open d shell can be several times too narrow.", "r²SCAN+rVV10 can choose the wrong magnetic order, or give one to a crystal that really has none."], "caution": "Some of these results are doubtful; see the notes after them.", "values": {"mean_surface_energy_J_per_m2": 0.18, "ionisation_energy_eV": [4.93, 4.84], "electron_affinity_eV": [3.96, 3.87], "ionisation_energy_hse06_eV": [5.77, 5.63], "electron_affinity_hse06_eV": [2.97, 2.82], "mean_tensile_surface_stress_averaged_over_directions_N_per_m": 0.0, "outer_atoms_move_out_from_slab_middle_A": [{"H": -0.57}, {"H": -0.16}], "moment_within_spheres_of_topmost_atoms_μB": [{"Co": 2.38}, {"Co": 0.79}], "their_moment_within_spheres_in_the_crystal_μB": [{"Co": 2.45}, {"Co": 0.8}]}, "structure": {"cell": {"a": 7.983, "b": 9.184, "c": 10.438, "alpha": 72.77, "beta": 83.65, "gamma": 81.29}, "sites": [["Co", "1a", 0, 0, 0], ["Co", "1e", 0.5, 0.5, 0], ["C", "2i", 0.0121, 0.8648, 0.7622], ["C", "2i", 0.0355, 0.1608, 0.3521], ["C", "2i", 0.1121, 0.6454, 0.0971], ["C", "2i", 0.1932, 0.0921, 0.3969], ["C", "2i", 0.2364, 0.979, 0.217], ["C", "2i", 0.2412, 0.4274, 0.6978], ["C", "2i", 0.2853, 0.5419, 0.5838], ["C", "2i", 0.2979, 1.0019, 0.3275], ["C", "2i", 0.3075, 0.4188, 0.8175], ["C", "2i", 0.3932, 0.6429, 0.5931], ["C", "2i", 0.396, 0.8436, 0.9294], ["C", "2i", 0.4532, 0.6261, 0.7164], ["N", "2i", 0.0542, 0.7746, 0.0808], ["N", "2i", 0.0845, 0.0444, 0.1719], ["N", "2i", 0.4118, 0.516, 0.8279], ["N", "2i", 0.4554, 0.7144, 0.9624], ["H", "2i", 0.0469, 0.7667, 0.5963], ["H", "2i", 0.1329, 0.8111, 0.8028], ["H", "2i", 0.1561, 0.3471, 0.6958], ["H", "2i", 0.2751, 0.3319, 0.9088], ["H", "2i", 0.3124, 0.9064, 0.1619], ["H", "2i", 0.4244, 0.952, 0.3566], ["H", "2i", 0.4319, 0.7322, 0.5061], ["H", "2i", 0.4616, 0.2981, 0.273], ["S", "2i", 0.1914, 0.4672, 0.1208], ["S", "2i", 0.309, 0.0219, 0.8857], ["Cl", "2i", 0.2074, 0.5612, 0.4313], ["Cl", "2i", 0.2581, 0.1163, 0.541]], "relaxed_in": "r²SCAN+rVV10", "starting_structure": "a measured one from the Crystallography Open Database", "slab": {"atoms": 174, "thickness_A": 23.6, "surface_cell": {"a": 9.18, "b": 10.44, "gamma": 72.8}}}, "ground_state": {"method": "r²SCAN+rVV10", "program": "dft", "energy_above_hull_meV_per_atom": 341, "magnetic_order": "ferrimagnetic", "kind_of_order_is_decided_in_this_method": false}, "notes_on_the_results": {"notes": ["Relaxing moves H atoms by up to 1.0 Å, so the values are of a face that has rearranged, and may no longer end as it was cut.", "The remaining notes are on the crystal's structure and ground state.", "Its volume ends 6% smaller than in the measured structure from which it began. The calculation leaves out thermal and zero-point expansion.", "An atom of Co has a shortest bond of 1.88 Å, against 2.05 in the starting structure. So it may have ended in a lower spin state than the real crystal's, and then the structure, moments and gap aren't the real one's.", "The magnetic order is undecided, since the lowest states are too close to rank with confidence."]}, "run_times": {"this_property": ["The learned potential PET-OMat, first guess at the structure, which DFT may not use (58 atoms): 30 s on 4 vCPUs (Intel Xeon).", "The learned potential PET-OMat, screening and relaxations of candidate slabs, 6 runs: from 7 s (at most 96 atoms) to 25 min (at most 200 atoms, 13 faces) on 16 vCPUs, summing to 38 min.", "r²SCAN+rVV10 relaxation in a fixed cell, 6 runs (spin-polarised, cell with vacuum): from 5.5 min (116 atoms, 6 k-points, 6 steps) to 25 min (174 atoms, 9 k-points, 14 steps) on 16 vCPUs (Intel Xeon), summing to 75 min.", "r²SCAN+rVV10 single point, 13 runs (spin-polarised): from 79 s (58 atoms, 54 k-points) to 16 min (174 atoms, 12 k-points, cell with vacuum) on 16 vCPUs (Intel Xeon), summing to 80 min.", "r²SCAN+rVV10 single point with band energies, 5 runs (spin-polarised): from 58 s (58 atoms, 12 k-points, bands at 1 k-point) to 23 min (174 atoms, 12 k-points, bands at 14 k-points, cell with vacuum) on 16 vCPUs (Intel Xeon), summing to 50 min.", "HSE06 single point with band energies (58 atoms, 12 k-points, bands at 2 k-points, spin-polarised): 2.0 min on 32 vCPUs (AMD EPYC).", "HSE06 single point, 3 runs (116 atoms, spin-polarised, cell with vacuum): from 17 min (4 k-points) to 28 min (6 k-points) on 16 vCPUs (Intel Xeon), summing to 72 min.", "Together these used 85 vCPU-hours.", "These runs were for 3 cuts of its faces together."]}}